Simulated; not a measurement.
{"formula": "V2GeC", "space_group": "P6_3/mmc", "property": "relaxed structure and ground state", "method": {"name": "PBEsol", "program": "dft", "in_general": "The crystal is relaxed with density functional theory in a plane-wave PAW code, using PBEsol, a GGA functional, with spin. DFT starts from a learned potential's guess (PET-MAD or PET-OMat) where that lies near the starting structure, and from the starting structure too where the guess goes far. A few collinear magnetic orders are tried wherever a moment survives, and the relaxation keeps the starting symmetry unless such an order lowers it. All this is at 0 K, for perfectly ordered crystals, without zero-point energy, spin–orbit coupling, a Hubbard U or long-range dispersion forces."}, "values": {"volume_Å3_per_atom": 11.53, "density_g_per_cm3": 6.72, "formation_energy_eV_per_atom": -0.577, "band_gap_eV": 0.0, "magnetic_order": "none"}, "structure": {"cell": {"a": 2.968, "c": 12.083}, "sites": [["V", "4f", "1/3", "2/3", 0.5883], ["Ge", "2c", "1/3", "2/3", 0.25], ["C", "2a", 0, 0, 0]], "relaxed_in": "PBEsol", "starting_structure": "a calculated one from the Materials Project", "before_relaxation": {"space_group": "P6_3/mmc", "cell": {"a": 3.005, "c": 12.024}, "sites": [["V", "4f", "1/3", "2/3", 0.5892], ["Ge", "2c", "1/3", "2/3", 0.25], ["C", "2a", 0, 0, 0]]}}, "notes_on_the_results": {"notes": ["Relaxed V₂GeC: space group P6_3/mmc, 8 atoms in the primitive cell, 11.53 Å³ per atom, 6.72 g/cm³", "Neighbours: V has 3 C at 2.02 Å, 3 Ge at 2.60 Å and 9 V (3 at 2.74 and 6 at 2.97 Å). Ge has 6 V at 2.60 Å and 6 Ge at 2.97 Å [anticuboctahedron]. C has 6 V at 2.02 Å [CV₆ octahedron, angles 85 to 95°].", "Formation energy: −0.577 eV per atom, from bcc V (space group Im-3m), Ge (space group Fd-3m) and graphite (space group P6_3/mmc).", "Magnetism: no moments. No lower state came from starting with parallel or opposed spins.", "Band gap (PBEsol): none, so it is a metal. The density of states at the Fermi level, averaged over about 0.1 eV, is 0.67 per eV per atom."]}, "run_times": {"this_calculation": ["PBEsol single point, 11 runs: from 3 s (8 atoms, 128 k-points, spin-polarised) to 8 s (16 atoms, 216 k-points, spin-polarised, light settings) on 4 vCPUs (AMD EPYC), summing to 53 s.", "PBEsol relaxation (8 atoms, 441 k-points, 6 steps): 6 s on 4 vCPUs (AMD EPYC).", "PBEsol single point with band energies (8 atoms, 676 k-points, bands at 216 k-points): 7 s on 4 vCPUs (AMD EPYC).", "Together these used 4.4 vCPU-minutes."]}}